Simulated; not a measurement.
{"formula": "Ti4Cu2O", "space_group": "Fd-3m", "property": "vacancy", "of": {"defect": "O vacancy", "charge": 0}, "method": {"name": "r²SCAN supercell, relaxed in a fixed cell", "program": "dft", "known_error": "In 25 pure metals the vacancy's energy was 0.3 eV from the measured one on average and up to 1.1 eV off, and O's in twelve oxides 0.8 eV and up to 1.9; no alloy or metallic compound was checked, and of magnetic compounds only two oxides, whose O vacancies were 0.3 and 0.9 eV too high."}, "notes": ["Those differ slightly, which adds to the error of any difference between the runs, and can by itself fail a check.", "It is in a ferromagnetic supercell of 56 atoms that repeats every 8.1 Å.", "In the compound the chemical potential of O is at most its element's, and wherever it is lower, the vacancy costs less by as much.", "The remaining notes are on the crystal's structure and ground state.", "r²SCAN can give a metal moments that are too large, or that the real one lacks, and can choose the wrong order."], "caution": "The crystal's structure or ground state is in some doubt; see the notes after the results.", "values": {"formation_energy_with_its_atom_put_in_its_element_eV": 6.35, "the_same_with_no_atom_moved_eV": 6.38, "element_as": "O₂ molecules", "change_of_net_moment_muB": 1.5}, "structure": {"origin_choice": 2, "cell": {"a": 11.39}, "sites": [["Ti", "16c", 0, 0, 0], ["Ti", "48f", 0.4417, 0.125, 0.125], ["Cu", "32e", 0.2089, 0.2089, 0.2089], ["O", "16d", 0.5, 0.5, 0.5]], "relaxed_in": "r²SCAN", "starting_structure": "a measured one from the Crystallography Open Database"}, "ground_state": {"method": "r²SCAN", "program": "dft", "energy_above_hull_meV_per_atom": 0, "magnetic_order": "ferromagnetic", "kind_of_order_is_decided_in_this_method": false}, "notes_on_the_results": {"notes": ["Relaxing moves the nearest atoms: 6 Ti by 0.02 Å outwards on average.", "A learned potential (PET-OMat) gave DFT its first guess. It also pushed the atoms around this vacancy to look for other minima, and the lowest that it reached in that way led DFT to a higher form. Also relaxed: the same site from a pushed guess, 0.71 eV higher (its largest move is O's 2.42 Å and its shortest new contact is O–Ti at 2.12 Å). That comparison is only on the relaxation's coarser k-points.", "The remaining notes are on the crystal's structure and ground state.", "The magnetic order is undecided, since the lowest states are too close to rank with confidence."]}, "run_times": {"this_property": ["The learned potential PET-OMat, relaxations of a supercell with a vacancy (55 atoms, 1 defect position): 32 s on 16 vCPUs (Intel Xeon).", "r²SCAN relaxation in a fixed cell, 3 runs (25 k-points, spin-polarised, 4 steps): from 48 s (56 atoms) to 3.1 min (55 atoms) on 16 vCPUs (AMD EPYC), summing to 5.0 min.", "r²SCAN single point (28 atoms, 392 k-points, spin-polarised): 21 min on 16 vCPUs (AMD EPYC).", "r²SCAN single point (28 atoms, 50 k-points, spin-polarised): 38 s on 4 vCPUs (AMD EPYC).", "r²SCAN single point, 2 runs (55 atoms, spin-polarised): 46 s (25 k-points) and 4.0 min (196 k-points) on 16 vCPUs (AMD EPYC).", "Together these used 8.4 vCPU-hours.", "Its runs, timed or not, include those on the perfect crystal, but not any shared ones behind its element's energy."]}}